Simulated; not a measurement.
{"formula": "Cs2VSe3", "space_group": "Cmcm", "property": "electric field gradients and quadrupole couplings", "method": {"name": "r²SCAN+rVV10", "program": "dft", "known_error": "In our tests on 74 crystals, none a known magnet or with a U, 83 quadrupole couplings lay typically 10% from the measured ones, but small ones can be far off, and in four salts with nearly degenerate d orbitals Fe's Mössbauer splittings were mostly 1.6 to 3 times too large."}, "notes": ["The gradients are for atoms at rest. Vzz is the tensor's principal value of largest size. A coupling is the size of eQVzz/h, for the isotope's tabulated quadrupole moment Q (Stone, IAEA, INDC(NDS)-0833, 2021). A site's number counts its element's sites in the structure's order.", "The gradients are those of the magnetic state, whose order, uneven filling of the orbitals or slight distortion can give a site a gradient or an asymmetry that the structure's symmetry forbids. Where it makes a site's atoms differ, the largest is given. An NQR line leaves out the hyperfine field of that order, which would split it.", "The remaining notes are on the crystal's structure and ground state.", "Without a U, the gap in r²SCAN+rVV10 of a compound with moments on an open d shell can be several times too narrow.", "r²SCAN+rVV10 can choose the wrong magnetic order, or give one to a crystal that really has none."], "caution": "Some of these results are doubtful; see the notes after them.", "values": {"sites": {"Cs": {"Vzz_1e21_V_per_m2": -6.25, "asymmetry": 0.93, "isotope": "133Cs", "quadrupole_coupling_size_MHz": 0.518, "highest_NQR_line_MHz": 0.101}, "V": {"Vzz_1e21_V_per_m2": 8.17, "asymmetry": 0.01, "Vzz_axis": "along b (towards a neighbouring Se)", "isotope": "51V", "quadrupole_coupling_size_MHz": 10.3, "highest_NQR_line_MHz": 2.2}, "Se1": {"Vzz_1e21_V_per_m2": 0.25, "asymmetry": 0.12}, "Se2": {"Vzz_1e21_V_per_m2": 6.56, "asymmetry": 0.85}}}, "structure": {"cell": {"a": 12.595, "b": 9.411, "c": 6.786}, "sites": [["Cs", "8g", 0.1556, 0.1666, 0.25], ["V", "4c", 0, 0.5851, 0.25], ["Se", "4c", 0, 0.8295, 0.25], ["Se", "8e", 0.3717, 0, 0]], "relaxed_in": "r²SCAN+rVV10", "starting_structure": "a calculated one from the Open Quantum Materials Database"}, "ground_state": {"method": "r²SCAN+rVV10", "program": "dft", "energy_above_hull_meV_per_atom": 22, "magnetic_order": "ferromagnetic", "kind_of_order_is_decided_in_this_method": false}, "notes_on_the_results": {"notes": ["By Löwdin's projections, V's d orbitals hold 3.68 electrons, and dxy + dx²−y² − (dxz + dyz)/2 − dz² is +0.47, with z along the axis of Vzz. These counts move charge from anions to cations, so they compare only between sites with like neighbours, and to about 0.03 electron. A positive imbalance makes Vzz more positive, but uneven p orbitals, which aren't counted, often outweigh it.", "Where the asymmetry is near 1, Vzz's sign and axis say little.", "The remaining notes are on the crystal's structure and ground state.", "Another structure of this formula, one built by analogy with a form of CsRbVSe₃, in space group C2/m, lies 7 meV per atom below the crystal.", "The magnetic order is undecided, since the lowest states are too close to rank with confidence.", "The gap depends on the order: in r²SCAN+rVV10 and on the same k-points, another state, with opposed spins and no net moment, has a gap that is 0.05 eV wider."]}, "run_times": {"this_property": ["r²SCAN+rVV10 single point with electric field gradients (12 atoms, 96 k-points, spin-polarised): 38 s on 16 vCPUs (Intel Xeon).", "r²SCAN+rVV10 single point (12 atoms, 96 k-points, spin-polarised): 44 s on 16 vCPUs (Intel Xeon).", "Together these used 22 vCPU-minutes."]}}